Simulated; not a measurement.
{"formula": "Ba2ZrS4", "space_group": "P2_1/m", "property": "spin–orbit splittings at the band edges", "method": {"name": "r²SCAN with spin–orbit coupling", "program": "dft", "known_error": "In our tests on 11 semiconductors with no atom heavier than tellurium, r²SCAN's split-off energies were typically 5% under the measured ones (in Carrier and Wei, arXiv:cond-mat/0403409), while its gaps are usually too narrow, and its spin splittings have had only one test against measurement (Sakano et al., arXiv:1205.3005)."}, "notes": ["The bands, and so the gap, were made self-consistent with spin–orbit coupling, with no atom moved.", "The crystal has an inversion, which with time reversal keeps every level twofold, so no band's spins are split.", "Coordinates of k are in the reciprocal axes of the conventional cell.", "The remaining notes are on the crystal's structure and ground state.", "The gap in r²SCAN+rVV10 is typically 20 to 30% too narrow, by our tests."], "caution": "The crystal's structure or ground state is in some doubt; see the notes after the results.", "structure": {"cell": {"a": 7.215, "b": 6.944, "c": 8.867, "beta": 109.06}, "sites": [["Ba", "2e", 0.2089, 0.25, 0.0497], ["Ba", "2e", 0.2771, 0.25, 0.5673], ["Zr", "2e", 0.768, 0.25, 0.2009], ["S", "2e", 0.5689, 0.25, 0.3711], ["S", "2e", 0.5895, 0.25, 0.9209], ["S", "4f", 0.0025, 0.0086, 0.7361]], "relaxed_in": "r²SCAN+rVV10", "starting_structure": "a calculated one from the Alexandria database"}, "values": {"r²SCAN_gap_without_the_coupling_eV": 2.76, "r²SCAN_gap_with_the_coupling_eV": 2.76, "valence_top_at": "zone-boundary point k = (0.5, 0, 0)", "conduction_bottom_at": "zone-boundary point k = (0.5, 0, 0)", "valence_spin_splitting_meV": 0, "valence_spin_splitting_coefficient_α_eV_Å": 0, "conduction_spin_splitting_meV": 0, "conduction_spin_splitting_coefficient_α_eV_Å": 0}, "ground_state": {"method": "r²SCAN+rVV10", "program": "dft", "energy_above_hull_meV_per_atom": 100, "magnetic_order": "none"}, "notes_on_the_results": {"notes": ["Without the coupling, neither edge is a threefold level that lies clear of the other bands, so no split-off energy is given.", "The remaining notes are on the crystal's structure and ground state.", "The crystal lies 100 meV per atom above another structure of this formula, one from the Materials Project in space group I4/mmm."]}, "run_times": {"this_property": ["r²SCAN single point (14 atoms, 24 k-points): 11 s on 4 vCPUs (AMD EPYC).", "r²SCAN single point (14 atoms, 96 k-points): 8 s on 16 vCPUs (AMD EPYC).", "r²SCAN single point with band energies (14 atoms, 24 k-points, bands at 77 k-points): 13 s on 16 vCPUs (AMD EPYC).", "r²SCAN single point with band energies, 2 runs (14 atoms, 24 k-points): 15 s (bands at 11 k-points) and 17 s (bands at 18 k-points) on 4 vCPUs (AMD EPYC).", "r²SCAN+SOC single point with band energies (14 atoms, 24 k-points, with a search for the band edges over many further k-points): 19 s on 16 vCPUs (AMD EPYC).", "Together these used 14 vCPU-minutes."]}}